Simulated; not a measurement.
{"formula": "K2Ag2MgCl6", "space_group": "R-3m", "property": "effective masses", "method": {"name": "r²SCAN+rVV10 without spin–orbit coupling or phonons, as the bare bands' conductivity masses, averaged over each edge's carriers at 300 K", "program": "The DFT code and BoltzTraP2 26.3.1", "known_error": "In our tests against HSE06 with spin–orbit coupling, r²SCAN's mean masses were 8% off for the electrons of 12 semiconductors and 13% off for the holes of nine, which were mostly too light."}, "notes": ["A carrier's mass is the harmonic mean over directions.", "The distance to the next band is the least at one k-point, among the states within 0.1 eV of the edge.", "Spin–orbit coupling splits a degenerate valence top, and can make the holes' density-of-states mass lighter.", "Values are capped at 50 mₑ. A heavier mass is only rough, and the interpolation's noise can make it far too light.", "The remaining notes are on the crystal's structure and ground state.", "r²SCAN+rVV10 puts Cu's and Ag's filled d levels too high, so such a compound's gap is typically 1 to 2 eV too narrow, and can close."], "values": {"electron_mass_mₑ": 0.4, "electron_masses_by_direction_mₑ": {"in the ab plane": 0.33, "along c": 0.67}, "electron_density_of_states_mass_mₑ": 0.41, "effective_density_of_conduction_states_at_300_K_per_cm3": 6.5e+18, "conduction_bottom_at": "Γ", "distance_to_the_next_conduction_band_eV": 1.04, "hole_mass_mₑ": 2.8, "hole_masses_by_direction_mₑ": {"in the ab plane": 1.9, "along c": "over 50"}, "hole_density_of_states_mass_mₑ": 10, "effective_density_of_valence_states_at_300_K_per_cm3": 8.2e+20, "valence_top_at": "Γ", "distance_to_the_next_valence_band_eV": 0.0}, "structure": {"cell": {"a": 7.61, "c": 18.102}, "sites": [["K", "6c", 0, 0, 0.2238], ["Ag", "6c", 0, 0, 0.4208], ["Mg", "3a", 0, 0, 0], ["Cl", "18h", 0.1476, 0.8524, 0.0853]], "relaxed_in": "r²SCAN+rVV10", "starting_structure": "a calculated one from the Alexandria database"}, "ground_state": {"method": "r²SCAN+rVV10", "program": "dft", "energy_above_hull_meV_per_atom": 125, "magnetic_order": "none"}, "notes_on_the_results": {"notes": ["Holes, whose edge lies at Γ: 1.91 mₑ in the ab plane and 160 along c, with a harmonic mean of 2.85. Their density-of-states mass, with all bands and valleys, is 10.2 mₑ. Two bands meet at the edge, to within 5 meV."]}, "run_times": {"this_property": ["r²SCAN+rVV10 single point with band energies (11 atoms, 3×3×3 k-mesh, bands at 32 k-points): 10 s on 4 vCPUs (Intel Xeon).", "r²SCAN+rVV10 single point with band energies, 5 runs (11 atoms, 3×3×3 k-mesh): from 10 s to 20 s (both of those: bands at 320 k-points) on 16 vCPUs (Intel Xeon), summing to 80 s.", "BoltzTraP2, band interpolation and Boltzmann transport (11 atoms, 5 bands, 598 irreducible k-points): 15 s on 4 vCPUs (AMD EPYC).", "Together these used 23 vCPU-minutes."]}}